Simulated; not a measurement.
{"material": "amorphous Sb₁₇As₆Te₇₇", "family": "chalcogenide glasses", "design": {"Ge": 0, "As": 6, "Sb": 17, "Si": 0, "Ga": 0, "chalcogens": {"Te": 100}}, "nominal_atomic_percent": {"Sb": 17, "As": 6, "Te": 77.0}, "method": "One small cell of this glass, which a learned potential quenched from the melt. r²SCAN-D3 in the DFT code relaxed the atoms without spin, in a cell whose volume the potential had set, and HSE06 was run on the result. A gap lies between a cell's highest filled and lowest empty levels at Γ. The gap without tail states leaves about four orbitals per hundred atoms out of each band. The formation energy is from the elements' crystals, with no correction. The quench is many orders of magnitude faster than any real melt's, and the glass has no hydrogen or pores, so a deposited film may be denser or lighter. This composition may crystallise or unmix when it is really melted. In tests r²SCAN-D3 lowered the potential's resting cells by 20 to 75 meV/atom, so the potential's structures are approximate. No glass with Sb and without Ge was compared with measurements. In such selenides this potential has given Sb four Se at 2.72 Å, where measured Ge–Ga–Sb–Se glasses have three at 2.58 Å, so this network may be its artefact.", "check_against_measurements": "None of these values has been checked against measurements.", "atoms_in_the_cell": {"As": 5, "Sb": 13, "Te": 61}, "shows_crystalline_order": false, "formation_energy_ev_per_atom": 0.047, "r2scan_gap_ev": 0.259, "r2scan_gap_without_tail_states_ev": 0.851, "hse06_gap_ev": 0.365, "hse06_gap_without_tail_states_ev": 1.103, "relaxation": {"converged": true, "steps": 15, "energy_change_ev": -2.825, "largest_force_left_ev_per_angstrom": 0.048}, "structure_from_the_learned_potential": {"cubic_cell_side_angstrom": 13.936, "positions_angstrom": {"As": [[11.009, 8.619, 9.546], [9.514, 5.81, 9.26], [4.304, 13.024, 8.781], [6.118, 8.551, 12.525], [10.211, 1.353, 13.15]], "Sb": [[1.496, 9.591, 8.05], [9.114, 5.957, 0.53], [12.433, 12.132, 7.159], [2.422, 6.747, 3.469], [12.42, 9.543, 3.887], [12.067, 2.84, 8.888], [9.133, 5.318, 5.133], [2.902, 3.267, 1.611], [6.768, 8.155, 3.423], [6.188, 11.117, 5.824], [13.626, 3.324, 12.459], [1.888, 1.843, 9.341], [2.002, 7.487, 13.026]], "Te": [[4.605, 2.59, 9.244], [4.313, 13.325, 6.12], [12.438, 10.152, 11.138], [8.965, 10.227, 9.29], [4.589, 6.918, 9.882], [6.582, 11.523, 3.005], [0.868, 12.304, 8.623], [12.323, 9.497, 1.001], [4.503, 10.354, 8.921], [0.244, 12.609, 13.146], [9.602, 1.346, 9.185], [7.926, 3.734, 8.774], [7.116, 1.785, 3.991], [4.735, 0.985, 1.714], [6.39, 2.183, 12.28], [0.818, 5.721, 1.002], [12.769, 1.448, 6.395], [11.454, 6.695, 12.898], [4.14, 10.734, 1.882], [12.004, 2.475, 0.812], [6.342, 5.244, 6.791], [11.104, 6.293, 3.155], [1.57, 1.85, 6.477], [10.329, 12.848, 0.272], [5.171, 4.967, 0.14], [12.407, 9.15, 7.267], [2.693, 13.348, 2.646], [10.133, 11.323, 4.153], [4.733, 7.828, 0.952], [0.095, 7.512, 10.867], [6.956, 13.353, 9.159], [0.803, 4.51, 9.659], [9.047, 8.658, 1.53], [7.921, 10.25, 13.389], [0.456, 5.936, 5.43], [3.402, 5.059, 11.743], [7.565, 6.427, 12.016], [1.059, 10.201, 0.684], [5.494, 2.2, 6.373], [2.694, 6.382, 7.82], [8.801, 8.534, 5.597], [8.399, 12.717, 6.429], [4.381, 7.768, 5.692], [2.295, 9.996, 5.342], [7.371, 7.863, 7.93], [2.344, 2.139, 12.732], [0.855, 1.634, 2.885], [3.371, 10.275, 11.538], [12.962, 4.228, 3.672], [9.6, 2.469, 4.972], [8.123, 2.335, 0.538], [3.737, 4.364, 4.117], [0.1, 11.854, 4.559], [2.806, 13.012, 12.193], [10.789, 12.427, 10.096], [10.726, 4.477, 11.353], [7.087, 5.32, 2.941], [11.352, 5.474, 7.382], [12.969, 0.91, 10.993], [11.167, 13.583, 2.801], [6.656, 13.354, 11.972]]}}, "structure_relaxed_by_dft": {"cubic_cell_side_angstrom": 13.936, "positions_angstrom": {"As": [[10.984, 8.533, 9.652], [9.498, 6.095, 9.296], [4.447, 13.337, 8.93], [6.337, 8.468, 12.407], [10.353, 1.386, 12.869]], "Sb": [[1.574, 9.65, 8.219], [9.035, 5.74, 0.652], [12.099, 12.104, 7.493], [2.796, 6.973, 3.179], [12.225, 9.535, 3.937], [12.06, 3.067, 8.577], [9.245, 5.075, 4.899], [2.765, 3.218, 1.713], [6.674, 8.227, 3.547], [6.505, 11.217, 6.056], [13.512, 3.365, 12.318], [1.735, 1.878, 9.187], [1.982, 7.611, 13.028]], "Te": [[4.509, 2.153, 9.106], [4.299, 13.103, 6.277], [12.434, 10.081, 11.214], [8.803, 10.004, 9.416], [5.009, 6.569, 9.854], [6.578, 11.493, 3.185], [0.789, 12.328, 8.594], [12.374, 9.48, 1.032], [4.295, 10.184, 9.101], [0.029, 12.714, 12.779], [9.486, 1.896, 9.017], [7.613, 3.992, 8.992], [7.004, 1.596, 3.636], [4.443, 0.816, 1.908], [6.502, 2.219, 12.578], [0.9, 5.971, 1.141], [12.569, 1.35, 6.363], [11.569, 6.401, 13.154], [4.029, 10.802, 2.275], [12.063, 2.439, 0.659], [6.598, 4.673, 6.385], [11.387, 5.817, 2.988], [1.363, 1.798, 6.243], [10.451, 12.802, 13.633], [5.094, 4.993, 0.083], [12.126, 9.184, 7.343], [2.134, 13.293, 2.46], [10.177, 11.637, 3.978], [4.929, 7.774, 0.705], [13.731, 7.332, 11.211], [7.089, 13.137, 9.415], [1.126, 4.649, 9.377], [9.017, 8.516, 1.57], [8.068, 10.129, 13.458], [0.69, 7.341, 5.047], [3.384, 4.832, 11.771], [7.763, 6.316, 12.041], [1.06, 10.164, 0.503], [5.578, 1.873, 6.076], [3.101, 6.142, 7.871], [8.872, 8.527, 5.429], [8.372, 13.131, 6.744], [4.583, 7.975, 5.741], [2.37, 10.044, 5.416], [7.559, 7.796, 7.815], [2.153, 2.21, 12.724], [0.622, 1.73, 2.946], [3.823, 10.493, 11.81], [13.461, 4.786, 4.551], [9.557, 2.268, 4.64], [8.441, 2.383, 0.604], [3.471, 4.459, 4.252], [0.03, 11.682, 4.568], [2.835, 13.123, 12.217], [10.698, 12.266, 10.122], [10.616, 4.45, 11.406], [6.861, 5.252, 3.185], [11.281, 5.505, 7.29], [12.854, 0.856, 11.031], [11.202, 13.532, 2.293], [6.148, 13.408, 12.374]]}}, "run_times": ["a learned potential's quench at 0.5 K/ps in LAMMPS, 4 melts to a run, 4 runs (400 atoms): 4,234 to 5,151 s each on 4 vCPUs (AMD EPYC).", "a learned potential's quench of 6 small cells in LAMMPS (79 atoms): 222 s on 4 vCPUs (AMD EPYC).", "r²SCAN-D3 relaxation, 6 runs (78 to 79 atoms): 141 to 270 s each on 16 vCPUs (AMD EPYC, Intel Xeon).", "r²SCAN-D3 single point, 6 runs (78 to 79 atoms): 9 to 17 s each on 16 vCPUs (AMD EPYC, Intel Xeon).", "HSE06 single point, 6 runs (78 to 79 atoms): 32 to 50 s each on 16 vCPUs (AMD EPYC, Intel Xeon)."]}